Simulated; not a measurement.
{"formula": "HfTi2Si", "space_group": "Cmcm", "property": "Bader charges", "method": {"name": "r²SCAN, with Bader's analysis of the density", "program": "our DFT code", "known_error": "In our tests on over 100 crystals, our DFT code's and VASP's mean charges of an element differed by 0.01 e in the median, and by about 0.3 e at most, in perchlorates, where our DFT code's match a calculation with all the electrons."}, "notes": ["A Bader charge is not an oxidation state: in a salt it's usually smaller, and in an alloy it also counts how the atoms share the space.", "Our own script averages the atoms' charges, and gives any maximum of the density on a bond between two like atoms of a non-metal or metalloid to those atoms.", "Electrons between the atoms, as in an electride, count as an atom's unless the density has a maximum there.", "The values leave out spin–orbit coupling."], "values": {"mean_charges_e": {"Hf": 0.72, "Ti": 0.74, "Si": -2.2}, "mean_basin_volumes_Å3": {"Hf": 18.8, "Ti": 13.8, "Si": 23.2}}, "structure": {"cell": {"a": 3.451, "b": 10.126, "c": 7.963}, "sites": [["Hf", "4c", 0, 0.0559, 0.25], ["Ti", "8f", 0, 0.3609, 0.0415], ["Si", "4c", 0, 0.7667, 0.25]], "relaxed_in": "r²SCAN", "starting_structure": "a calculated one from the Alexandria database"}, "ground_state": {"method": "r²SCAN", "program": "our DFT code", "energy_above_hull_meV_per_atom": 63, "magnetic_order": "none"}, "run_times": {"this_property": ["Our DFT code, r²SCAN single point with Bader charges (8 atoms, 600 k-points): 36 s on 4 vCPUs (AMD EPYC)."]}}